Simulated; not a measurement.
{"formula": "NbVNiRh", "space_group": "Pmmm", "property": "relaxed structure and formation energy", "method": {"name": "r²SCAN", "program": "dft", "known_error": "On magnetic metals in our tests, it missed measured formation enthalpies by 0.08 eV per atom and volumes by 2% on average. Its competing phases and elements may have used any of our builds. Put on one zero, their energies agreed within 0.13 meV per atom in nine of ten, but about one magnetic run in fifty ended in another state."}, "notes": ["A learned potential took the relaxation's first steps, and DFT finished it. No distortion of lower symmetry was looked for, except any that an order of spins or orbitals brings, so the crystal may be unstable against one.", "The hull is built from a list of measured and predicted phases of these elements, in the same method. Most of those were relaxed by a learned potential and then loosely by DFT, which in a few left the potential's cell as it was.", "In our tests the cohesive energies of 22 transition metals missed by 0.4 eV per atom on average, and a compound carries its elements' errors in proportion.", "The states at the Fermi level are averaged over about 0.1 eV.", "Our list of phases has no other structure of this formula, so none was compared.", "r²SCAN can give a metal moments that are too large, or that the real one lacks, and can choose the wrong order."], "values": {"formation_energy_eV_per_atom": -0.295, "energy_above_hull_meV_per_atom": 71, "cohesive_energy_eV_per_atom": 5.59, "band_gap_eV": 0.0, "states_at_fermi_level_per_eV_per_atom": 0.74, "unenhanced_sommerfeld_coefficient_mJ_per_K2_per_mol_of_atoms": 1.74, "density_g_per_cm3": 9.2, "volume_Å3_per_atom": 13.78, "magnetic_order": "antiferromagnetic", "kind_of_order_is_decided_in_this_method": true, "net_moment_μB_per_formula_unit": 0.0, "dimensions_of_bonding": 3, "is_polar": false, "nearest_neighbours_Å": {"Nb–Ni": 2.69, "V–Rh": 2.69}, "neighbours": {"Nb": "4 Ni at 2.69 Å, 4 Rh at 2.69 Å and 4 V at 2.70 Å [cuboctahedron]", "V": "4 Rh at 2.69 Å, 4 Ni at 2.69 Å and 4 Nb at 2.70 Å [cuboctahedron]", "Ni": "4 Nb at 2.69 Å, 4 V at 2.69 Å and 4 Rh at 2.70 Å [cuboctahedron]", "Rh": "4 V at 2.69 Å, 4 Nb at 2.69 Å and 4 Ni at 2.70 Å [cuboctahedron]"}, "shortest_distances_of_other_pairs_Å": {"Nb–Nb": 3.79, "V–V": 3.79, "Ni–Ni": 3.79, "Rh–Rh": 3.79}, "lowest_mixture_of_other_formulas": [{"formula": "NbNi3", "space_group": "Pmmn", "share_of_atoms": 0.333, "formation_energy_eV_per_atom": -0.281, "structure_is_from": "the Materials Project"}, {"formula": "V3Rh", "space_group": "Pm-3n", "share_of_atoms": 0.333, "formation_energy_eV_per_atom": -0.365, "structure_is_from": "the Materials Project"}, {"formula": "Nb2Rh", "space_group": "P4_2/mnm", "share_of_atoms": 0.2, "formation_energy_eV_per_atom": -0.365, "structure_is_from": "Alexandria"}, {"formula": "NbRh3", "space_group": "P6_3/mmc", "share_of_atoms": 0.133, "formation_energy_eV_per_atom": -0.582, "structure_is_from": "the Materials Project"}], "energy_above_that_mixture_meV_per_atom": 71}, "structure": {"cell": {"a": 3.808, "b": 3.794, "c": 3.816}, "sites": [["Nb", "1a", 0, 0, 0], ["V", "1d", 0.5, 0, 0.5], ["Ni", "1f", 0.5, 0.5, 0], ["Rh", "1g", 0, 0.5, 0.5]], "relaxed_in": "r²SCAN", "before_relaxation": {"source": "a calculated one from the Alexandria database", "space_group": "Pmmm", "cell": {"a": 3.778, "b": 3.858, "c": 3.865}, "sites": [["Nb", "1a", 0, 0, 0], ["V", "1d", 0.5, 0, 0.5], ["Ni", "1f", 0.5, 0.5, 0], ["Rh", "1g", 0, 0.5, 0.5]]}}, "notes_on_the_results": {"notes": ["The formation energy is relative to bcc Nb, bcc V, ferromagnetic fcc Ni and fcc Rh."]}, "run_times": {"relaxation_and_ground_state": ["The learned potential PET-OMat, first guess at the structure, which DFT may not use (4 atoms): 13 s on 4 vCPUs (AMD EPYC).", "r²SCAN single point, 20 runs: from 8 s (4 atoms, 150 k-points, spin-polarised) to 37 s (8 atoms, 432 k-points, spin-polarised, light settings) on 4 vCPUs, summing to 5.8 min.", "r²SCAN single point (8 atoms, 1,872 k-points, spin-polarised): 23 s on 16 vCPUs (AMD EPYC).", "r²SCAN relaxation, 8 runs (spin-polarised): from 7 s (4 atoms, 686 k-points, 6 steps) to 31 s (4 atoms, 3,744 k-points, 5 steps) on 16 vCPUs (AMD EPYC), summing to 2.5 min.", "r²SCAN single point (8 atoms, 432 k-points, spin-polarised, light settings): 48 s on 4 vCPUs (AMD EPYC).", "r²SCAN single point with band energies (8 atoms, 1,872 k-points, bands at 283 k-points, spin-polarised): 30 s on 16 vCPUs (AMD EPYC).", "Together these used 82 vCPU-minutes."]}}